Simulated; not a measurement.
{"formula": "Cs3SrMn2F9", "space_group": "P-3m1", "property": "band gap", "method": {"name": "HSE06, without phonons or spin–orbit coupling", "program": "dft"}, "notes": ["Excitations within a partly filled d shell can absorb light far below this gap.", "The remaining notes are on the crystal's structure and ground state.", "r²SCAN+U can choose the wrong magnetic order, or give one to a crystal that really has none."], "caution": "The crystal's structure or ground state is in some doubt; see the notes after the results.", "values": {"band_gap_eV": 5.85, "gap_type": "indirect, but nearly direct", "valence_top_at": "A", "conduction_bottom_at": "Γ", "least_direct_gap_eV": 5.86, "least_direct_gap_at": "Γ", "sizes_of_the_largest_moments_within_atomic_spheres_μB": {"Mn": 4.28}}, "structure": {"cell": {"a": 6.304, "c": 7.748}, "sites": [["Cs", "1a", 0, 0, 0], ["Cs", "2d", "1/3", "2/3", 0.3277], ["Sr", "1b", 0, 0, 0.5], ["Mn", "2d", "1/3", "2/3", 0.845], ["F", "3e", 0.5, 0, 0], ["F", "6i", 0.1769, 0.8231, 0.6823]], "relaxed_in": "r²SCAN+U (U = 1.7 eV on Mn)", "starting_structure": "a calculated one from the Alexandria database"}, "ground_state": {"method": "r²SCAN+U", "program": "dft", "energy_above_hull_meV_per_atom": 11, "band_gap_eV": 4.88, "magnetic_order": "antiferromagnetic"}, "notes_on_the_results": {"notes": ["The remaining notes are on the crystal's structure and ground state.", "In rougher runs, whose k-points may differ, another magnetic order lies only 3.0 meV per Mn above the one that is given, and has a gap in r²SCAN+U that is about 0.3 eV narrower."], "on_the_method": {"known_error": "We have no test on such salts of divalent manganese, and in our tests on ten ionic halides without moments, to which it gave 4 to 6 eV, HSE06 was 1.1 to 2.6 eV narrower than the measured band gap."}}, "run_times": {"this_property": ["HSE06 single point with band energies (15 atoms, 18 k-points, bands at 3 k-points, spin-polarised): 44 s on 16 vCPUs (Intel Xeon)."]}}